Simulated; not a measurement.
{"formula": "MoCoIr2", "space_group": "Ama2", "property": "altermagnetism and spin splitting", "method": {"name": "r²SCAN", "program": "dft", "known_error": "Its classing of a given order agreed with a second analysis for all 137 antiferromagnets in our tests, so it is as sure as the calculated order and structure."}, "notes": ["The values leave out spin–orbit coupling.", "The remaining notes are on the crystal's structure and ground state.", "r²SCAN puts the magnetic metals Cr, Fe and Co too low in energy beside many of their compounds, so one that has been made can seem unstable, most of all where that element is among its competing phases.", "r²SCAN can give a metal moments that are too large, or that the real one lacks, and can choose the wrong order."], "structure": {"cell": {"a": 4.33, "b": 9.387, "c": 5.377}, "sites": [["Mo", "4b", 0.25, 0.1657, 0], ["Co", "4b", 0.25, 0.4191, 0.2616], ["Ir", "4b", 0.25, 0.1642, 0.5145], ["Ir", "4b", 0.25, 0.4194, 0.7563]], "relaxed_in": "r²SCAN", "starting_structure": "a calculated one from the Open Quantum Materials Database"}, "values": {"is_altermagnet": false, "largest_spin_moment_within_a_sphere_μB": 1.61, "best_other_order_less_best_altermagnet_meV_per_magnetic_atom": -119}, "ground_state": {"method": "r²SCAN", "program": "dft", "energy_above_hull_meV_per_atom": 53, "magnetic_order": "antiferromagnetic"}, "notes_on_the_results": {"notes": ["In the calculated order, spins are parallel out to 4.33 Å, and opposed in half of the Co–Co pairs at 4.69 Å and in all at 5.38 Å. The real crystal's pattern can be another.", "It isn't an altermagnet, since a translation takes one spin's atoms to the other's, which makes the two spins' bands the same at every k-point. Of the orders that were searched, the best altermagnet lies 119 meV per Co higher. That compares the best order of each sort on the structure and k-points of the search's rougher runs, and so leaves out what each gains by relaxing."]}}